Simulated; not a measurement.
{"formula": "Pb4Zr3TiO12", "space_group": "P1", "property": "point defect", "of": {"defect": "Nb on Ti's site"}, "method": {"name": "HSE06 supercell at one k-point, with the atoms held where r²SCAN left them after a search in PBEsol, and corrected for its size", "program": "VASP 6.6.1, with our DFT code for the band gap and the permittivities, and pydefect 0.10.1 for the correction", "known_error": "Twenty donors' levels were 0.13 eV from measured ones on average, but the eight deeper than 0.1 eV were 0.3 off and the worst 1.2."}, "notes": ["Charges from +1 to −1 were calculated, in a supercell of 60 atoms whose images lie 10.1 Å apart. There, at one mean-value k-point, away from Γ, VASP relaxed eleven defect structures with PBEsol, and then, with r²SCAN, the best at each charge that the defect held. A relaxation stops, often at its first step in the second functional, once it is predicted to gain under 4 meV more in the first or 8 meV in the second, and that gain is counted. One that runs out of steps may have up to 50 meV left. The size correction (after Kumagai and Oba) uses a static permittivity of 36 to 136 by axis.", "Only the nearest neighbours are listed, so longer bonds may be left out.", "In such a compound of Pb and Ti, HSE06's gap may be too wide as well as too narrow, and the levels' depths err with it.", "The remaining notes are on the crystal's structure and ground state.", "In a wide-gap oxide of Ti, V, Nb, Ta, Mo or W, the gap in r²SCAN is typically 0 to 15% below the measured edge of absorption, by our tests.", "With spin–orbit coupling a gap in r²SCAN is usually too narrow, so it needn't be nearer the real one than the gap without."], "caution": "Some of these results are doubtful; see the notes after them.", "values": {"host_band_gap_eV": 3.97, "stable_charges": null, "transition_levels": [{"charges": "+1/0", "above_valence_band_eV": null, "below_conduction_band_eV": null}]}, "structure": {"cell": {"a": 5.81, "b": 5.876, "c": 10.075, "alpha": 73.4, "beta": 90.15, "gamma": 60.12}, "sites": [["Pb", "1a", 0, 0, 0], ["Pb", "1a", 0.2376, 0.5019, 0.7444], ["Pb", "1a", 0.4798, 0.0087, 0.476], ["Pb", "1a", 0.7277, 0.5178, 0.2364], ["Zr", "1a", 0.1369, 0.6946, 0.3721], ["Zr", "1a", 0.6442, 0.6903, 0.8777], ["Zr", "1a", 0.892, 0.1885, 0.6255], ["Ti", "1a", 0.3901, 0.1994, 0.1219], ["O", "1a", 0.0122, 0.8871, 0.5159], ["O", "1a", 0.0321, 0.3847, 0.0228], ["O", "1a", 0.0361, 0.3901, 0.4848], ["O", "1a", 0.2971, 0.8864, 0.7402], ["O", "1a", 0.3059, 0.9024, 0.2602], ["O", "1a", 0.3111, 0.3876, 0.2541], ["O", "1a", 0.5038, 0.9061, 0.0148], ["O", "1a", 0.5144, 0.39, 0.5116], ["O", "1a", 0.5263, 0.3901, -0.0004], ["O", "1a", 0.7748, 0.9036, 0.2382], ["O", "1a", 0.8227, 0.8853, 0.7706], ["O", "1a", 0.82, 0.3858, 0.7708]], "relaxed_in": "r²SCAN", "starting_structure": "a calculated one from the Materials Project"}, "ground_state": {"method": "r²SCAN", "program": "our DFT code", "energy_above_hull_meV_per_atom": 35, "magnetic_order": "none"}, "notes_on_the_results": {"notes": ["VASP then ran HSE06 on two of the defect's structures and on the perfect cell, with the atoms held. Those are the states that were stable in r²SCAN or might become so, with any other spin that lay lowest in PBEsol but that neither of the two could hold, and the hybrid hasn't tested any other charge. The valence-band top is the perfect cell's highest level, moved by r²SCAN's step from its k-point to the true top, and the gap of 4.0 eV is HSE06's by our DFT code. These values leave out spin–orbit coupling, which narrows the ground state's gap by 0.10 eV.", "The study in r²SCAN has these doubts. An electron traps itself beside it by 0.65 eV, and in the perfect crystal by 0.60 eV, so the defect hardly binds it, and the energy and levels at a charge of 0 aren't counted. The hybrid ran only on its structures, so a level beside a charge of 0 isn't settled here either.", "As the Fermi level rises through the gap, the defect's charge seems to go from +1 to 0. (+1/0) isn't settled, and came out 3.28 eV above the valence-band top and 0.69 eV below the conduction-band bottom. No negative state was found to be stable in the gap (but no starting structure put a second electron into the first one's distortion).", "Counting from the valence-band top, the study from r²SCAN's energies, in the same gap, has (+1/0) at 3.32 eV. That study's energy at a charge of 0 isn't plain r²SCAN's, whose self-interaction tends to spread a carrier. The trapped electron's energy is taken from its orbital, as calculated in the same structure without that carrier. Not all of that study's levels are settled.", "At a charge of +1, it has 6 O at 1.94 to 2.12 Å, where Ti had 6 O at 1.87 to 2.17 Å. At a charge of 0, with one unpaired electron and 90% of the atoms' spin on one Ti, it has 6 O at 1.94 to 2.10 Å, where Ti had 6 O at 1.87 to 2.17 Å.", "With self-interaction taken out, the study in r²SCAN traps an electron 0.65 eV from the conduction-band bottom, at a charge of 0. Methods can differ by half an eV or more on such a carrier, even on one structure.", "Where Nb has a partly filled d or f shell, its levels are less sure, since its structures and spins come from semilocal functionals, and a hybrid too can misplace such a shell. At a charge of −1 the extra electrons spread widely from each of the search's usual starting structures that settled in PBEsol, whose conduction band lies too low. So four distorted starting structures were relaxed again at a k-point where that band lies 0.13 eV higher. None gave a settled structure with those electrons localised in the gap. A DX centre isn't ruled out.", "Another form of this crystal is 4 meV per atom lower, so this one may be unstable to a distortion that this supercell can't hold."]}, "run_times": {"this_property": ["Our DFT code, r²SCAN single point (20 atoms, 32 k-points): 38 s on 4 vCPUs (Intel Xeon).", "Our DFT code, HSE06 single point with band energies (20 atoms, 24 k-points, bands at 3 k-points): 2.1 min on 16 vCPUs (AMD EPYC).", "Our DFT code, r²SCAN single point with band energies (20 atoms, 75 k-points, bands at 4 k-points): 14 s on 16 vCPUs (AMD EPYC).", "Our DFT code, r²SCAN DFPT Γ-point phonons, permittivity and Born charges with their ground state (20 atoms, 32 k-points, further k-points of its own for the field's response): 1.8 min on 16 vCPUs (AMD EPYC).", "Our DFT code, r²SCAN DFPT Γ-point phonons with their ground state (20 atoms, 140 k-points): 4.0 min on 16 vCPUs (AMD EPYC).", "pydefect, finite-size charge corrections, 18 runs: 1 to 3 s each on 4 vCPUs (AMD EPYC), summing to 33 s.", "Its runs, timed or not, include those on the perfect crystal, and the semilocal search for the defect's structures."]}}